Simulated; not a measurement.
{"formula": "Nb3Fe3N", "space_group": "Fd-3m", "property": "vacancy", "of": {"defect": "Fe vacancy", "site": ["Fe", "16c", 0, 0, 0], "charge": 0}, "method": {"name": "r²SCAN supercell, relaxed in a fixed cell", "program": "dft", "known_error": "In 25 pure metals the vacancy's energy was 0.3 eV from the measured one on average and up to 1.1 eV off; no alloy or metallic compound was checked, and of magnetic compounds only two oxides, whose O vacancies were 0.3 and 0.9 eV too high."}, "notes": ["It is in a ferromagnetic supercell of 56 atoms that repeats every 8.1 Å.", "In the compound the chemical potential of Fe is at most its element's, and wherever it is lower, the vacancy costs less by as much.", "An element's sites are numbered in the order in which the structure lists them.", "The remaining notes are on the crystal's structure and ground state.", "r²SCAN can give a metal moments that are too large, or that the real one lacks, and can choose the wrong order."], "values": {"formation_energy_with_its_atom_put_in_its_element_eV": 2.25, "the_same_with_no_atom_moved_eV": 2.49, "element_as": "ferromagnetic bcc Fe (space group Im-3m)", "change_of_net_moment_muB": -4.4}, "structure": {"origin_choice": 2, "cell": {"a": 11.442}, "sites": [["Nb", "48f", 0.4348, 0.125, 0.125], ["Fe", "16c", 0, 0, 0], ["Fe", "32e", 0.2048, 0.2048, 0.2048], ["N", "16d", 0.5, 0.5, 0.5]], "relaxed_in": "r²SCAN", "starting_structure": "a calculated one from the Materials Project"}, "ground_state": {"method": "r²SCAN", "program": "dft", "energy_above_hull_meV_per_atom": 0, "magnetic_order": "ferromagnetic"}, "notes_on_the_results": {"notes": ["Of the sites that DFT relaxed, the cheapest is Fe1.", "Relaxing moves the nearest atoms: 6 Fe by 0.11 Å inwards; 6 Nb by 0.04 Å outwards.", "A learned potential (PET-OMat) gave DFT its first guesses, and found no other low minimum by pushing the atoms around this vacancy. Also relaxed: Fe2, 0.41 eV higher (its largest move is Fe's 0.13 Å). That comparison is only on the relaxation's coarser k-points."]}, "run_times": {"this_property": ["The learned potential PET-OMat, relaxations of a supercell with a vacancy (55 atoms, 2 defect positions): 34 s on 16 vCPUs (AMD EPYC).", "r²SCAN relaxation in a fixed cell, 3 runs (25 k-points, spin-polarised, 4 steps): from 43 s (56 atoms) to 96 s (55 atoms) on 16 vCPUs (Intel Xeon), summing to 3.3 min.", "r²SCAN single point, 4 runs (spin-polarised): from 34 s (55 atoms, 25 k-points) to 3.8 min (55 atoms, 196 k-points) on 16 vCPUs, summing to 9.2 min.", "r²SCAN single point (28 atoms, 50 k-points, spin-polarised): 50 s on 4 vCPUs (Intel Xeon).", "Together these used 3.5 vCPU-hours.", "Its runs, timed or not, include those on the perfect crystal, but not any shared ones behind its element's energy."]}}